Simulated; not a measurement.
{"material": "amorphous Zr₆₆Mg₂₄Hf₁₀ oxide", "family": "amorphous high-κ oxides", "design": {"base": "Zr", "second": "Hf", "second_percent": 10, "third": "Mg", "third_percent": 24, "fourth": null, "fourth_percent": 0, "nitrogen": 0}, "nominal_atomic_percent": {"Hf": 3.62, "Mg": 8.7, "O": 63.77, "Zr": 23.91}, "method": "One cell of this glass, which learned potentials quenched from the melt and DFT then relaxed. One cell's values scatter about the glass's. Springs kept the hot anions from pairing. So fast a quench leaves more disorder than a real glass has, and the composition may really crystallise or unmix. VASP then calculated the cells in r²SCAN+rVV10 at one k-point, without spin. A cell counts as relaxed if no force is over 0.15 eV/Å. A learned potential proposes how the ions follow a strain or a field, and directions in which it slides are pinned. That can leave one cell's modulus a fifth too high. The moduli are Voigt's averages, an upper bound. Neighbours are counted within 1.32 times the cation's usual distance to its three nearest anions, and their means are over the cations. The mean bond length averages each kind of bond's median. The formation energy is from the elements' crystals and molecules, whose runs had their own cutoff and k-meshes, with no correction. The electrons' responses are plain r²SCAN's. The spectrum is of independent electrons on a finer mesh, with the empty bands raised by HSE06's shift. Tauc's line is fitted where α is 30,000 to 200,000 per cm, and no gap is given where it ends well below the cells' lowest transitions. The index is at 633 nm, from ε∞ in a finite field, with that spectrum's dispersion.", "check_against_measurements": {"summary": "Against measurements on dense films and bulk glasses of oxides and oxynitrides, this method's mean error, and its root-mean-square error in a change, were: density 1% low and 5% (45 cases); Young's modulus 18% low and 21% (29 cases); index 1% high and 3% (34 cases); dielectric constant κ 3% low and 37% (76 cases); Tauc gap 13% low and 23% (31 cases, and 1 with no value). Over amorphous materials of all sorts, they were 1% high and 2% for 50 bond lengths, and 1% high and 13% for 53 coordination numbers. No formation energy or thermal conductivity was compared.", "properties": {"density": {"bar": "met", "least_change_taken_as_resolved": "12%"}, "Young's modulus": {"bar": "missed, with an error in a change of 21% (23% among films), against a bar of 11% and 64% for predicting no change", "least_change_taken_as_resolved": "26%"}, "refractive index": {"bar": "missed, with an error in a change of 4.1% among films, against a bar of 3.5% and 19% for predicting no change", "least_change_taken_as_resolved": "7%"}, "dielectric constant κ": {"bar": "missed, with an error in a change of 37% (45% among films), against a bar of 15% and 90% for predicting no change", "least_change_taken_as_resolved": "57%"}, "Tauc gap": {"bar": "missed, with an error in a change of 23%, against a bar of 9% and 39% for predicting no change", "least_change_taken_as_resolved": "26%"}, "mean bond length": {"bar": "missed, with an error in a change of 2.7% among films, against a bar of 2% and 22% for predicting no change", "least_change_taken_as_resolved": "4%"}, "mean coordination number": {"bar": "missed, with an error in a change of 13% (15% among films), against a bar of 10% and 69% for predicting no change", "least_change_taken_as_resolved": "17%"}}}, "known_limit": "In the comparison with measurements, five of nine films with much La or Zr had a calculated κ of 1.6 to 1.8 times the measured one, though two of LaLuO₃ had a third too little. So a rise in κ that comes from adding either may not be real.", "atoms_in_the_cell": {"Hf": 4, "Mg": 8, "O": 64, "Zr": 24}, "density_g_per_cm3": 5.638, "youngs_modulus_gpa": 140.573, "mean_coordination": 6.139, "mean_bond_length_angstrom": 2.105, "formation_energy_ev_per_atom": -3.567, "bulk_modulus_gpa": 139.75, "shear_modulus_gpa": 52.754, "failures": [], "structure_from_the_learned_potential": {"cubic_cell_side_angstrom": 10.68, "positions_angstrom": {"Hf": [[2.999, 9.168, 0.595], [2.016, 4.737, 8.919], [5.473, 7.002, 9.364], [3.54, 0.092, 3.365]], "Mg": [[3.707, 8.949, 6.804], [6.689, 7.286, 6.363], [8.975, 6.244, 8.38], [1.467, 0.068, 6.155], [4.853, 4.481, 7.283], [10.215, 1.302, 4.327], [0.339, 0.372, 1.623], [3.107, 5.651, 2.379]], "O": [[6.023, 5.714, 0.282], [4.697, 8.632, 8.484], [9.77, 9.967, 8.588], [7.543, 6.677, 2.084], [4.483, 9.47, 2.106], [4.694, 6.687, 3.022], [7.204, 8.925, 2.836], [1.384, 0.052, 8.256], [7.369, 9.62, 8.334], [1.435, 6.691, 9.302], [7.999, 8.35, 5.3], [5.164, 10.468, 4.606], [7.032, 6.761, 8.175], [2.983, 5.272, 6.506], [4.114, 5.412, 8.987], [1.204, 2.76, 8.311], [9.565, 0.029, 0.395], [1.063, 2.017, 5.654], [0.747, 4.568, 5.148], [4.044, 4.091, 1.495], [8.504, 4.378, 7.062], [6.003, 5.426, 5.845], [3.421, 0.211, 6.813], [3.557, 1.691, 2.07], [9.918, 5.634, 1.752], [0.578, 2.1, 2.69], [0.364, 5.097, 7.626], [3.287, 3.033, 9.859], [2.332, 6.876, 4.459], [1.915, 10.021, 2.149], [6.402, 1.375, 2.634], [8.595, 4.955, 9.886], [8.838, 5.541, 4.191], [3.75, 2.805, 7.002], [2.255, 9.782, 4.593], [4.209, 7.624, 0.306], [10.225, 10.454, 5.641], [3.684, 10.651, 10.048], [1.333, 4.665, 0.081], [1.178, 8.895, 10.507], [7.023, 0.218, 0.042], [3.856, 4.377, 4.114], [8.859, 3.306, 2.097], [10.59, 7.506, 4.649], [4.947, 7.901, 5.824], [8.906, 0.559, 2.991], [6.621, 8.363, 10.536], [9.099, 2.316, 10.281], [6.618, 4.276, 3.072], [6.778, 3.131, 0.403], [5.33, 1.105, 8.216], [6.092, 2.722, 5.124], [9.616, 7.592, 9.983], [10.034, 7.6, 7.274], [1.606, 4.398, 2.614], [10.237, 8.33, 2.246], [7.34, 0.351, 5.891], [2.019, 7.258, 1.77], [9.306, 1.999, 7.804], [9.285, 2.996, 4.849], [1.926, 8.16, 6.975], [1.23, 1.441, 0.094], [6.069, 3.661, 8.553], [3.732, 1.844, 4.557]], "Zr": [[8.73, 9.71, 6.664], [8.455, 9.288, 10.11], [0.936, 6.533, 6.115], [7.896, 4.893, 1.208], [7.116, 10.608, 3.883], [8.804, 7.513, 3.466], [0.467, 6.751, 0.511], [8.099, 1.522, 1.263], [7.996, 3.344, 8.888], [1.307, 8.34, 3.415], [10.369, 3.357, 6.682], [5.664, 10.242, 9.37], [10.392, 4.147, 3.22], [5.069, 2.982, 3.103], [0.706, 8.567, 8.559], [2.986, 1.363, 8.555], [5.068, 3.989, 10.371], [4.237, 6.321, 4.947], [7.511, 4.219, 4.995], [5.166, 1.208, 6.134], [10.507, 1.159, 9.325], [2.593, 3.417, 5.387], [2.114, 2.92, 1.245], [5.793, 7.769, 1.755]]}}, "structure_relaxed_by_dft": {"cubic_cell_side_angstrom": 10.667, "positions_angstrom": {"Hf": [[2.993, 9.133, 0.605], [2.016, 4.728, 8.896], [5.462, 6.989, 9.349], [3.534, 0.101, 3.358]], "Mg": [[3.705, 8.946, 6.805], [6.686, 7.283, 6.352], [8.959, 6.236, 8.378], [1.46, 0.076, 6.146], [4.853, 4.47, 7.263], [10.208, 1.296, 4.319], [0.354, 0.366, 1.607], [3.111, 5.65, 2.366]], "O": [[6.031, 5.698, 0.258], [4.69, 8.623, 8.477], [9.752, 9.946, 8.594], [7.542, 6.676, 2.066], [4.477, 9.46, 2.095], [4.693, 6.681, 3.024], [7.189, 8.914, 2.836], [1.377, 0.036, 8.238], [7.358, 9.621, 8.344], [1.45, 6.683, 9.28], [7.978, 8.375, 5.298], [5.148, 10.458, 4.606], [7.027, 6.755, 8.163], [2.972, 5.262, 6.503], [4.11, 5.403, 8.962], [1.196, 2.755, 8.292], [9.555, 0.039, 0.402], [1.061, 2.012, 5.636], [0.735, 4.575, 5.144], [4.045, 4.098, 1.487], [8.495, 4.37, 7.052], [6.001, 5.43, 5.833], [3.407, 0.215, 6.8], [3.568, 1.689, 2.043], [9.92, 5.622, 1.758], [0.582, 2.082, 2.674], [0.36, 5.088, 7.625], [3.278, 3.03, 9.843], [2.323, 6.874, 4.443], [1.919, 10.011, 2.142], [6.391, 1.371, 2.643], [8.587, 4.941, 9.874], [8.82, 5.545, 4.183], [3.746, 2.803, 6.983], [2.235, 9.785, 4.584], [4.209, 7.595, 0.305], [10.207, 10.445, 5.642], [3.664, 10.618, 10.04], [1.338, 4.666, 0.082], [1.173, 8.881, 10.492], [7.01, 0.204, 0.078], [3.866, 4.381, 4.114], [8.857, 3.294, 2.092], [10.566, 7.514, 4.645], [4.942, 7.899, 5.822], [8.89, 0.545, 3.006], [6.606, 8.354, 10.519], [9.081, 2.314, 10.256], [6.623, 4.272, 3.055], [6.768, 3.115, 0.407], [5.307, 1.092, 8.22], [6.078, 2.733, 5.123], [9.601, 7.567, 9.972], [10.025, 7.587, 7.268], [1.628, 4.375, 2.637], [10.223, 8.328, 2.229], [7.307, 0.363, 5.911], [2.027, 7.257, 1.762], [9.295, 1.972, 7.777], [9.277, 2.989, 4.841], [1.93, 8.149, 6.96], [1.243, 1.436, 0.077], [6.057, 3.647, 8.531], [3.721, 1.846, 4.53]], "Zr": [[8.708, 9.724, 6.68], [8.451, 9.269, 10.121], [0.924, 6.529, 6.105], [7.888, 4.889, 1.207], [7.105, 10.591, 3.899], [8.794, 7.517, 3.461], [0.473, 6.736, 0.499], [8.087, 1.518, 1.276], [7.984, 3.337, 8.865], [1.296, 8.337, 3.412], [10.36, 3.347, 6.681], [5.656, 10.223, 9.389], [10.383, 4.141, 3.216], [5.066, 2.988, 3.087], [0.711, 8.558, 8.544], [2.983, 1.342, 8.562], [5.067, 3.976, 10.351], [4.227, 6.32, 4.948], [7.506, 4.21, 4.991], [5.153, 1.217, 6.136], [10.487, 1.154, 9.313], [2.584, 3.416, 5.366], [2.122, 2.919, 1.238], [5.789, 7.764, 1.757]]}}, "run_times": ["melt and quench on the learned potential PET-MAD-S 1.6 (with VASP's single points, to correct its pressure), 6 runs (99 to 102 atoms): 5,035 to 9,952 s each on 4 vCPUs (AMD EPYC).", "r²SCAN+rVV10 relaxation in VASP, 6 runs (99 to 102 atoms): 313 to 1,169 s each on 16 vCPUs (AMD EPYC).", "r²SCAN response to a field in VASP, 4 runs (99 to 102 atoms): 1,232 to 2,165 s each on 16 vCPUs (AMD EPYC).", "r²SCAN+rVV10 force constants in VASP, 4 runs (99 to 102 atoms): 496 to 1,170 s each on 16 vCPUs (AMD EPYC, Intel Xeon).", "r²SCAN+rVV10 elastic constants in VASP, 6 runs (99 to 102 atoms): 787 to 1,152 s each on 16 vCPUs (AMD EPYC).", "HSE06 levels in VASP, 4 runs (99 to 102 atoms): 205 to 308 s each on 16 vCPUs (AMD EPYC).", "r²SCAN optical spectrum in VASP, 4 runs (99 to 102 atoms): 595 to 1,046 s each on 16 vCPUs (AMD EPYC)."]}